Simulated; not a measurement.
{"step": "C2* → 2 C*", "covered_by": "Si*, 12 in the cell, or 12.3 a nm²", "face": "CsCl-type RuSi(110)", "about": "Part of a network of reactions for the thermal atomic layer deposition of RuSi on itself. The slab was cut from the crystal at rev-vdW-DF2's lattice (a = 2.931 Å), and is 6.3 Å thick, with its lowest 50% of atoms held and Ru and Si outermost. In rev-vdW-DF2 it had the lowest surface energy of 8 endings of 5 low-index faces that aren't polar, each in its smallest cell, at chemical potentials midway between those of the film's equilibria with its two neighbouring solids. In rev-vdW-DF2's tests of this slab with Cl, CO and an adatom, a finer k-mesh than the energies' moved an energy of adsorption by up to 0.03 eV (1.5%), a wider cell (where the site was the same) by 0.02 eV (1.1%), and more held layers by 0.04 eV (2.2%), where the percentages are of those energies' mean size. The film is taken to be this form of the crystal, though it may grow in another, or be amorphous.", "method": "Plane-wave PAW DFT in our DFT code. rev-vdW-DF2 made the structures and vibrations, from starts that learned potentials proposed, and r²SCAN+rVV10, optB88-vdW and RPBE are single points on those structures. optB88-vdW is close kin to rev-vdW-DF2, so their agreement shows little. RPBE has no dispersion, so it binds large fragments too weakly, to the slab and to each other. A star marks what is adsorbed. Energies are electronic, with no zero-point energy unless they say so. PET-MAD ran with D3 dispersion. The slab is Ru32Si32, with its lowest 32 atoms held, in a cell of 0.97 nm² by 22.5 Å, with a dipole correction. Its k-mesh is 2×2 shifted for structures and 3×3 for energies, which are extrapolated from a Gaussian smearing of 0.2 eV. Each energy had a search for lower electronic states. rev-vdW-DF2's also tested for a magnet, and the other methods have spin only where it found one. In a bond or a structure the slab's atoms are marked (s) and the layer's (l), and z is from the slab's highest atom under the layer alone. Atoms count as bonded within 1.22 times the sum of their covalent radii plus 0.1 Å, and hollows of different stacking aren't told apart. Wavenumbers are with the slab held still, so by the reduced mass the stretch of a bond to one of its atoms is too low, by up to about half where that atom is much the lighter. The layer is held still too, so the stretch of a heavy atom's bond to one of its light atoms can be several times too low. The layer serves as the surface. Its atoms stay near their places in the lowest arrangement found in which all touch the slab, and none of the slab's moves by over about 1.8 Å. Each energy is taken against that layer alone. Whatever the equation names is added to the whole layer. Whether such a layer would form, or last at a process's temperature, isn't tested here. Each reactant and product is at its lowest found, in a cell of its own with the whole layer.", "the_layer_alone_in_rev-vdW-DF2": {"copies_by_their_bonds": {"Si to 1 Ru and 1 Si": 8, "Si to 2 Ru and 1 Si": 3, "Si to 1 Ru": 1}, "contacts_of_bonding_length_between_copies": {"Si–Si": 17}}, "search": "The learned potential PET-MAD began 18 scans and 40 guesses with the bonds half made, and refined the lowest. DFT tried 2 of its lowest paths, and a lower one may exist. Moves between sites are taken to be faster than the step.", "known_errors": ["Against 15 barriers of small molecules on Ru, Rh, Ir and NiAl, derived from measurements (three are those of functionals that match molecular beams, one of them RPBE), the mean absolute error was 0.41 eV (46% of the mean size) in rev-vdW-DF2, 0.50 (55%) in r²SCAN+rVV10, 0.35 (39%) in optB88-vdW and 0.16 (18%) in RPBE. On average rev-vdW-DF2 put the 7 from the gas 0.56 eV (77%) too low, the 5 splittings on the surface 0.29 eV (31%) too low and the 3 recombinations 0.28 eV (22%) too high. In rev-vdW-DF2, 29 differences between them of over 0.2 eV (0.87 on average) were 58% off, and 86% had the right sign. So rev-vdW-DF2 missed our pass mark (0.2 eV and 25%, with differences under 50% off and 85% right in sign). RPBE met it. Trends between faces are barely tested. No measured case had a halogen, a precursor or a large ligand, or was on Mo or a silicide.", "No measured case had B, Si, P, a bare cluster or a C–C scission, and the error in an energy of formation grows with each atom.", "That check is of clean faces. Among spectators only two values were checked, water's binding among O on Ru and CO's barrier to burning among O on Rh (with 0.44 of a layer, against the measured 0.5), and the mean absolute error was 0.18 eV (20% of the mean size) in rev-vdW-DF2, 0.33 (37%) in r²SCAN+rVV10, 0.18 (21%) in optB88-vdW and 0.27 (30%) in RPBE. These are too few for a pass.", "A lower arrangement may exist. A fragment that is no step's reactant has seldom had such a start.", "Of 161 random states and tops on covered faces, a search twice as long from another seed found one lower by over 0.1 eV for 29 (18%), by 1.12 eV at most, and only a higher one for 25. It found one for 1 of the 2 that had none.", "In 14 random cases with no spin in the narrower cells, VASP's r²SCAN+rVV10 gave the saddles' heights over their two ends within 0.008 eV of this program's on average (1.0% of their mean size), and 0.04 eV at worst."], "outcome": "The top is a saddle that was converged on DFT's forces, with a negative curvature along its mode. DFT relaxations from its two sides gave the structures before and after it. Those could stop at 0.05 eV/Å, so either may be a shelf and no true minimum.", "top_above_the_reactants_eV": {"covered": {"rev-vdW-DF2": 1.44, "r²SCAN+rVV10": 1.54, "optB88-vdW": 1.29, "RPBE": 1.63, "range": "0.34 eV, 23% of their mean size (0.25 eV without RPBE)"}}, "top_above_the_products_eV": {"covered": {"rev-vdW-DF2": 1.36, "r²SCAN+rVV10": 1.59, "optB88-vdW": 1.47, "RPBE": 1.35, "range": "0.24 eV, 17% of their mean size (0.23 eV without RPBE)"}}, "reaction_energy_eV": {"covered": {"rev-vdW-DF2": 0.08, "r²SCAN+rVV10": -0.05, "optB88-vdW": -0.19, "RPBE": 0.28, "range": "0.47 eV, 313% of their mean size (0.27 eV without RPBE)", "signs": "differ"}, "clean": {"rev-vdW-DF2": 0.04, "r²SCAN+rVV10": -0.17, "optB88-vdW": 0.14, "RPBE": 0.55}}, "rates": {"about": "By transition-state theory, at kT/h over the highest in free energy of the top and the two sides, with no tunnelling, diffusion or count of equivalent paths. Where two fragments meet, a constant is per site, and is to be multiplied by both coverages. The adsorbate's atoms vibrate harmonically on a rigid slab, with imaginary modes and those under 50 cm⁻¹ raised to that, which understates the entropy of what is loosely bound. They leave out the layer's own vibrations and the entropy of its arrangements.", "°C": [200, 300, 400], "forward": {"rev-vdW-DF2_zero_point_change_to_the_top_eV": -0.04, "rev-vdW-DF2_prefactor_over_the_top_at_300_°C_per_s": "8.1e+12", "log10_rate_constant_per_s": {"rev-vdW-DF2": [-2.0, 0.6, 2.5], "r²SCAN+rVV10": [-3.1, -0.3, 1.7], "optB88-vdW": [-0.4, 2.0, 3.6], "RPBE": [-4.1, -1.1, 1.0], "range": [3.7, 3.1, 2.6], "range_without_RPBE": [2.7, 2.3, 1.9]}}, "backward": {"rev-vdW-DF2_zero_point_change_to_the_top_eV": -0.02, "rev-vdW-DF2_prefactor_over_the_top_at_300_°C_per_s": "5.8e+12", "log10_rate_constant_per_s": {"rev-vdW-DF2": [-1.6, 1.0, 2.7], "r²SCAN+rVV10": [-4.0, -1.0, 1.0], "optB88-vdW": [-2.7, 0.0, 1.9], "RPBE": [-1.4, 1.1, 2.8], "range": [2.6, 2.1, 1.8], "range_without_RPBE": [2.4, 2.0, 1.7]}}}, "in_rev-vdW-DF2": {"apart": {"C2*": "C to 2 Si (×2)", "C*": "C to 1 Ru and 3 Si"}, "along_the_path": {"before": {"eV_against_the_top_on_the_structures_mesh": -1.26, "parting_C1–C2_Å": 1.52, "bonded": "C to 1 Ru and 2 Si; C to 3 Si"}, "top": {"eV_against_the_top_on_the_structures_mesh": 0.0, "parting_C1–C2_Å": 2.62, "bonded": "C to 1 Ru and 2 Si; C to 3 Si"}, "after": {"eV_against_the_top_on_the_structures_mesh": -0.19, "parting_C1–C2_Å": 3.27, "bonded": "C to 1 Ru and 2 Si; C to 1 Ru and 3 Si"}}, "at_the_top": {"bonds_to_the_slab_Å": {"C1–Si(l)": [1.81, 1.82], "C1–Ru(s)": [2.07], "C2–Si(l)": [1.8, 1.82], "C2–Si(s)": [1.88]}, "bader_charge_e": -3.94, "bader_charges_e": {"C1": -1.72, "C2": -2.22}, "work_function_eV": {"the_layer_alone": 4.5, "with_it": 4.41}, "wavenumbers_cm-1": "140 329 426 557 871 913", "structure_Å": "C1 0.00 0.00 1.97; C2 2.54 0.57 2.20; Ru(s) -0.26 0.18 -0.08; Si(l) -0.21 1.79 2.14; Si(l) -0.47 -1.75 2.13; Si(s) 2.24 0.21 0.37; Si(l) 4.01 -0.46 2.32; Si(l) 2.09 2.33 2.36"}}, "notes": ["The clean face's top is no saddle."], "doubts": ["Some of these results are doubtful; see the notes after them."], "notes_on_the_results": {"doubts": ["C2* moves distant atoms of the slab or the layer by up to 0.73 Å, so its energy may include a change of the face itself.", "On a rigid slab the saddle has no imaginary mode, so its lowest one is left out of the rates.", "The clean face's top moves an atom of the slab by 1.16 Å, so it doesn't simply lie on the face as that was cut."]}, "run_times": ["a search for a fragment's layers with the learned potential PET-MAD (84 atoms): 1,604 s on 16 vCPUs (AMD EPYC).", "anneals by molecular dynamics, and relaxations with a learned potential, and not DFT (76 atoms): 107 s on one shared H100.", "relaxations with a learned potential, and not DFT (76 atoms): 1 s on one shared H100.", "rev-vdW-DF2 relaxation of a slab in our DFT code, 5 runs (76 atoms): 33 to 81 s each on 16 vCPUs (AMD EPYC, Intel Xeon).", "rev-vdW-DF2 single point on a slab in our DFT code, with a search for lower electronic states, 3 runs (76 to 78 atoms): 46 to 287 s each on 16 vCPUs (AMD EPYC, Intel Xeon).", "a search for a fragment's poses with the learned potential PET-MAD (78 atoms): 263 s on 16 vCPUs (Intel Xeon).", "a search for a step's saddles with the learned potential PET-MAD (78 atoms): 894 s on 16 vCPUs (Intel Xeon).", "rev-vdW-DF2 search for a saddle and its ends in our DFT code, with the learned potential PET-MAD choosing the steps (78 atoms): 730 s on 16 vCPUs (Intel Xeon).", "r²SCAN+rVV10 single point on a slab in our DFT code, with a search for lower electronic states, 2 runs (76 to 78 atoms): 128 to 168 s each on 16 vCPUs (AMD EPYC, Intel Xeon).", "optB88-vdW single point on a slab in our DFT code, with a search for lower electronic states, 2 runs (76 to 78 atoms): 40 to 73 s each on 16 vCPUs (AMD EPYC, Intel Xeon).", "RPBE single point on a slab in our DFT code, with a search for lower electronic states, 2 runs (76 to 78 atoms): 28 to 51 s each on 16 vCPUs (AMD EPYC, Intel Xeon).", "rev-vdW-DF2 force constants of an adsorbate by finite differences in our DFT code (78 atoms): 192 s on 16 vCPUs (Intel Xeon)."]}